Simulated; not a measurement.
{"formula": "K2CrPN4", "space_group": "I-4", "property": "Bader charges", "method": {"name": "r²SCAN, with Bader's analysis of the density", "program": "our DFT code", "known_error": "In our tests on over 100 crystals, our DFT code's and VASP's mean charges of an element differed by 0.01 e in the median, and by about 0.3 e at most, in perchlorates, where our DFT code's match a calculation with all the electrons."}, "notes": ["A Bader charge is not an oxidation state: in a salt it's usually smaller, and in an alloy it also counts how the atoms share the space.", "Our own script averages the atoms' charges, and gives any maximum of the density on a bond between two like atoms of a non-metal or metalloid to those atoms.", "Electrons between the atoms, as in an electride, count as an atom's unless the density has a maximum there.", "The remaining notes are on the crystal's structure and ground state.", "r²SCAN can give a metal moments that are too large, or that the real one lacks, and can choose the wrong order."], "caution": "The crystal's structure or ground state is in some doubt; see the notes after the results.", "values": {"mean_charges_e": {"K": 0.82, "Cr": 1.82, "P": 3.58, "N": -1.76}, "mean_basin_volumes_Å3": {"K": 18.3, "Cr": 8.1, "P": 3.5, "N": 16.4}}, "structure": {"cell": {"a": 5.435, "c": 7.714}, "sites": [["K", "2a", 0, 0, 0], ["K", "2c", 0, 0.5, 0.25], ["Cr", "2b", 0, 0, 0.5], ["P", "2d", 0, 0.5, 0.75], ["N", "8g", 0.0627, 0.2609, 0.6307]], "relaxed_in": "r²SCAN", "starting_structure": "a calculated one from the Open Quantum Materials Database"}, "ground_state": {"method": "r²SCAN", "program": "our DFT code", "energy_above_hull_meV_per_atom": 31, "magnetic_order": "ferromagnetic"}, "notes_on_the_results": {"notes": ["The remaining notes are on the crystal's structure and ground state.", "The Cr ions lie on a symmetry axis and, by a rough count from the net moment, may have their d level partly filled, and no run started from a Jahn–Teller distortion that alternates from ion to ion. So r²SCAN could have missed a gap that needs such a distortion, or an order of the orbitals or charges.", "The ground state's bands, in r²SCAN, touch or overlap only slightly, and that functional can close a real gap."]}, "run_times": {"this_property": ["Our DFT code, r²SCAN single point with Bader charges (8 atoms, 9×9×9 k-mesh, spin-polarised): 28 s on 16 vCPUs (Intel Xeon)."]}}